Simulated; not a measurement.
{"formula": "TcBe22", "space_group": "Fd-3m", "property": "shifts of the vibrations at Γ with pressure", "method": {"name": "harmonic modes at Γ, from force constants by perturbation theory in r²SCAN, in cells with 2% less and more volume, with the shape and atoms relaxed", "program": "The DFT code, with our own scripts for the modes and their slopes", "known_error": "In our only test on a metal, Sb, the slope was nearly twice the measured one, while in 14 insulators without moments, half of 62 measured slopes, all under 10 cm⁻¹ per GPa, were met within 0.4."}, "notes": ["A Grüneisen parameter is −d ln ν/d ln V, and a slope is that times the frequency over the bulk modulus, both at zero pressure and 0 K.", "In our tests on 20 non-magnetic metals in r²SCAN, 1.5 times the k-points along each axis changed the highest line's Grüneisen parameter by 3% or less in 18, and by 10 and 14% in the other two.", "In our tests, two codes' Grüneisen parameters differed by up to 0.15 for lines above 170 cm⁻¹, and mostly by up to 0.4 for those from 90 to 150, and none under 90 was compared.", "The k-points can move a metal's low modes far: in our tests a denser mesh raised one by half in one metal, and made a large imaginary one real in another."], "caution": "Some of these results are doubtful; see the notes after them.", "structure": {"origin_choice": 2, "cell": {"a": 11.486}, "sites": [["Tc", "8a", 0.125, 0.125, 0.125], ["Be", "16c", 0, 0, 0], ["Be", "16d", 0.5, 0.5, 0.5], ["Be", "48f", 0.4897, 0.125, 0.125], ["Be", "96g", 0.0595, 0.0595, 0.3246]], "relaxed_in": "r²SCAN", "starting_structure": "a calculated one from the Open Quantum Materials Database"}, "values": {"highest_mode_slope_cm-1_per_GPa": 7.5, "highest_mode_gruneisen_parameter": 1.11, "least_gruneisen_parameter_of_modes_from_50_cm-1": -0.04, "modes": [{"frequency_cm-1": 208, "symmetry": "A2g", "allowed_in": "neither Raman nor infrared", "gruneisen_parameter": -0.04, "slope_cm-1_per_GPa": -0.1, "kinetic_energy_and_motion": "Be 100%"}, {"frequency_cm-1": 210, "symmetry": "T2g", "allowed_in": "Raman", "gruneisen_parameter": 1.4, "slope_cm-1_per_GPa": 2.1, "kinetic_energy_and_motion": "Tc 97%"}, {"frequency_cm-1": 250, "symmetry": "T1u", "allowed_in": "infrared", "gruneisen_parameter": 1.36, "slope_cm-1_per_GPa": 2.5, "kinetic_energy_and_motion": "Tc 62%, Be 38%"}, {"frequency_cm-1": 254, "symmetry": "T2u", "allowed_in": "neither Raman nor infrared", "gruneisen_parameter": 0.85, "slope_cm-1_per_GPa": 1.6, "kinetic_energy_and_motion": "Be 100%"}, {"frequency_cm-1": 275, "symmetry": "T1g", "allowed_in": "neither Raman nor infrared", "gruneisen_parameter": 0.9, "slope_cm-1_per_GPa": 1.8, "kinetic_energy_and_motion": "Be 100%"}, {"frequency_cm-1": 289, "symmetry": "T2u", "allowed_in": "neither Raman nor infrared", "gruneisen_parameter": 1.05, "slope_cm-1_per_GPa": 2.2, "kinetic_energy_and_motion": "Be 100%"}, {"frequency_cm-1": 318, "symmetry": "Eu", "allowed_in": "neither Raman nor infrared", "gruneisen_parameter": 1.1, "slope_cm-1_per_GPa": 2.6, "kinetic_energy_and_motion": "Be 100%"}, {"frequency_cm-1": 336, "symmetry": "T1u", "allowed_in": "infrared", "gruneisen_parameter": 1.3, "slope_cm-1_per_GPa": 3.2, "kinetic_energy_and_motion": "Be 99%"}, {"frequency_cm-1": 345, "symmetry": "T2g", "allowed_in": "Raman", "gruneisen_parameter": 1.41, "slope_cm-1_per_GPa": 3.6, "kinetic_energy_and_motion": "Be 97%"}, {"frequency_cm-1": 348, "symmetry": "Eu", "allowed_in": "neither Raman nor infrared", "gruneisen_parameter": 1.23, "slope_cm-1_per_GPa": 3.1, "kinetic_energy_and_motion": "Be 100%"}, {"frequency_cm-1": 354, "symmetry": "T2u", "allowed_in": "neither Raman nor infrared", "gruneisen_parameter": 0.87, "slope_cm-1_per_GPa": 2.3, "kinetic_energy_and_motion": "Be 100%"}, {"frequency_cm-1": 362, "symmetry": "T1g", "allowed_in": "neither Raman nor infrared", "gruneisen_parameter": 0.84, "slope_cm-1_per_GPa": 2.2, "kinetic_energy_and_motion": "Be 100%"}, {"frequency_cm-1": 376, "symmetry": "Eg", "allowed_in": "Raman", "gruneisen_parameter": 1.16, "slope_cm-1_per_GPa": 3.2, "kinetic_energy_and_motion": "Be 100%"}, {"frequency_cm-1": 394, "symmetry": "T1g", "allowed_in": "neither Raman nor infrared", "gruneisen_parameter": 1.24, "slope_cm-1_per_GPa": 3.6, "kinetic_energy_and_motion": "Be 100%"}, {"frequency_cm-1": 398, "symmetry": "T2g", "allowed_in": "Raman", "gruneisen_parameter": 1.04, "slope_cm-1_per_GPa": 3.0, "kinetic_energy_and_motion": "Be 100%"}, {"frequency_cm-1": 411, "symmetry": "T1u", "allowed_in": "infrared", "gruneisen_parameter": 1.31, "slope_cm-1_per_GPa": 3.9, "kinetic_energy_and_motion": "Be 97%"}, {"frequency_cm-1": 413, "symmetry": "Eu", "allowed_in": "neither Raman nor infrared", "gruneisen_parameter": 1.15, "slope_cm-1_per_GPa": 3.5, "kinetic_energy_and_motion": "Be 100%"}, {"frequency_cm-1": 427, "symmetry": "T2u", "allowed_in": "neither Raman nor infrared", "gruneisen_parameter": 1.35, "slope_cm-1_per_GPa": 4.2, "kinetic_energy_and_motion": "Be 100%"}, {"frequency_cm-1": 435, "symmetry": "A1u", "allowed_in": "neither Raman nor infrared", "gruneisen_parameter": 1.35, "slope_cm-1_per_GPa": 4.3, "kinetic_energy_and_motion": "Be 100%"}, {"frequency_cm-1": 456, "symmetry": "Eg", "allowed_in": "Raman", "gruneisen_parameter": 1.03, "slope_cm-1_per_GPa": 3.5, "kinetic_energy_and_motion": "Be 100%"}, {"frequency_cm-1": 460, "symmetry": "T2g", "allowed_in": "Raman", "gruneisen_parameter": 1.34, "slope_cm-1_per_GPa": 4.5, "kinetic_energy_and_motion": "Be 100%"}, {"frequency_cm-1": 465, "symmetry": "T1u", "allowed_in": "infrared", "gruneisen_parameter": 1.39, "slope_cm-1_per_GPa": 4.8, "kinetic_energy_and_motion": "Be 100%"}, {"frequency_cm-1": 473, "symmetry": "T1u", "allowed_in": "infrared", "gruneisen_parameter": 1.22, "slope_cm-1_per_GPa": 4.2, "kinetic_energy_and_motion": "Be 99%"}, {"frequency_cm-1": 492, "symmetry": "A2u", "allowed_in": "neither Raman nor infrared", "gruneisen_parameter": 1.59, "slope_cm-1_per_GPa": 5.7, "kinetic_energy_and_motion": "Be 100%"}, {"frequency_cm-1": 495, "symmetry": "T2u", "allowed_in": "neither Raman nor infrared", "gruneisen_parameter": 1.03, "slope_cm-1_per_GPa": 3.7, "kinetic_energy_and_motion": "Be 100%"}, {"frequency_cm-1": 496, "symmetry": "T1g", "allowed_in": "neither Raman nor infrared", "gruneisen_parameter": 1.38, "slope_cm-1_per_GPa": 5.0, "kinetic_energy_and_motion": "Be 100%"}, {"frequency_cm-1": 510, "symmetry": "T1u", "allowed_in": "infrared", "gruneisen_parameter": 1.47, "slope_cm-1_per_GPa": 5.5, "kinetic_energy_and_motion": "Be 100%"}, {"frequency_cm-1": 515, "symmetry": "T2g", "allowed_in": "Raman", "gruneisen_parameter": 1.32, "slope_cm-1_per_GPa": 5.0, "kinetic_energy_and_motion": "Be 100%"}, {"frequency_cm-1": 515, "symmetry": "T2u", "allowed_in": "neither Raman nor infrared", "gruneisen_parameter": 1.35, "slope_cm-1_per_GPa": 5.1, "kinetic_energy_and_motion": "Be 100%"}, {"frequency_cm-1": 522, "symmetry": "T1g", "allowed_in": "neither Raman nor infrared", "gruneisen_parameter": 1.1, "slope_cm-1_per_GPa": 4.2, "kinetic_energy_and_motion": "Be 100%"}, {"frequency_cm-1": 549, "symmetry": "Eu", "allowed_in": "neither Raman nor infrared", "gruneisen_parameter": 1.07, "slope_cm-1_per_GPa": 4.3, "kinetic_energy_and_motion": "Be 100%"}, {"frequency_cm-1": 558, "symmetry": "Eg", "allowed_in": "Raman", "gruneisen_parameter": 1.35, "slope_cm-1_per_GPa": 5.5, "kinetic_energy_and_motion": "Be 100%"}, {"frequency_cm-1": 559, "symmetry": "T1u", "allowed_in": "infrared", "gruneisen_parameter": 1.17, "slope_cm-1_per_GPa": 4.8, "kinetic_energy_and_motion": "Be 100%"}, {"frequency_cm-1": 564, "symmetry": "T2u", "allowed_in": "neither Raman nor infrared", "gruneisen_parameter": 1.31, "slope_cm-1_per_GPa": 5.4, "kinetic_energy_and_motion": "Be 100%"}, {"frequency_cm-1": 570, "symmetry": "A2u", "allowed_in": "neither Raman nor infrared", "gruneisen_parameter": 1.17, "slope_cm-1_per_GPa": 4.9, "kinetic_energy_and_motion": "Be 100%"}, {"frequency_cm-1": 575, "symmetry": "A1g", "allowed_in": "Raman", "gruneisen_parameter": 1.3, "slope_cm-1_per_GPa": 5.5, "kinetic_energy_and_motion": "Be 100%"}, {"frequency_cm-1": 582, "symmetry": "T1u", "allowed_in": "infrared", "gruneisen_parameter": 1.09, "slope_cm-1_per_GPa": 4.6, "kinetic_energy_and_motion": "Be 100%"}, {"frequency_cm-1": 596, "symmetry": "T1u", "allowed_in": "infrared", "gruneisen_parameter": 1.16, "slope_cm-1_per_GPa": 5.1, "kinetic_energy_and_motion": "Be 100%"}, {"frequency_cm-1": 605, "symmetry": "T2g", "allowed_in": "Raman", "gruneisen_parameter": 1.17, "slope_cm-1_per_GPa": 5.2, "kinetic_energy_and_motion": "Be 100%"}, {"frequency_cm-1": 615, "symmetry": "Eu", "allowed_in": "neither Raman nor infrared", "gruneisen_parameter": 1.17, "slope_cm-1_per_GPa": 5.2, "kinetic_energy_and_motion": "Be 100%"}, {"frequency_cm-1": 618, "symmetry": "Eu", "allowed_in": "neither Raman nor infrared", "gruneisen_parameter": 1.35, "slope_cm-1_per_GPa": 6.1, "kinetic_energy_and_motion": "Be 100%"}, {"frequency_cm-1": 628, "symmetry": "T2g", "allowed_in": "Raman", "gruneisen_parameter": 1.28, "slope_cm-1_per_GPa": 5.9, "kinetic_energy_and_motion": "Be 100%"}, {"frequency_cm-1": 628, "symmetry": "Eg", "allowed_in": "Raman", "gruneisen_parameter": 1.11, "slope_cm-1_per_GPa": 5.1, "kinetic_energy_and_motion": "Be 100%"}, {"frequency_cm-1": 646, "symmetry": "T2g", "allowed_in": "Raman", "gruneisen_parameter": 1.16, "slope_cm-1_per_GPa": 5.5, "kinetic_energy_and_motion": "Be 100%"}, {"frequency_cm-1": 647, "symmetry": "A2u", "allowed_in": "neither Raman nor infrared", "gruneisen_parameter": 1.18, "slope_cm-1_per_GPa": 5.6, "kinetic_energy_and_motion": "Be 100%"}, {"frequency_cm-1": 654, "symmetry": "T1u", "allowed_in": "infrared", "gruneisen_parameter": 1.29, "slope_cm-1_per_GPa": 6.2, "kinetic_energy_and_motion": "Be 100%"}, {"frequency_cm-1": 665, "symmetry": "A1g", "allowed_in": "Raman", "gruneisen_parameter": 1.19, "slope_cm-1_per_GPa": 5.8, "kinetic_energy_and_motion": "Be 100%"}, {"frequency_cm-1": 672, "symmetry": "T1g", "allowed_in": "neither Raman nor infrared", "gruneisen_parameter": 1.12, "slope_cm-1_per_GPa": 5.5, "kinetic_energy_and_motion": "Be 100%"}, {"frequency_cm-1": 708, "symmetry": "A1g", "allowed_in": "Raman", "gruneisen_parameter": 1.21, "slope_cm-1_per_GPa": 6.3, "kinetic_energy_and_motion": "Be 100%"}, {"frequency_cm-1": 710, "symmetry": "T1u", "allowed_in": "infrared", "gruneisen_parameter": 1.21, "slope_cm-1_per_GPa": 6.3, "kinetic_energy_and_motion": "Be 100%"}, {"frequency_cm-1": 728, "symmetry": "T2g", "allowed_in": "Raman", "gruneisen_parameter": 1.21, "slope_cm-1_per_GPa": 6.5, "kinetic_energy_and_motion": "Be 100%"}, {"frequency_cm-1": 746, "symmetry": "A2u", "allowed_in": "neither Raman nor infrared", "gruneisen_parameter": 1.23, "slope_cm-1_per_GPa": 6.7, "kinetic_energy_and_motion": "Be 100%"}, {"frequency_cm-1": 758, "symmetry": "A2u", "allowed_in": "neither Raman nor infrared", "gruneisen_parameter": 1.04, "slope_cm-1_per_GPa": 5.8, "kinetic_energy_and_motion": "Be 100%"}, {"frequency_cm-1": 802, "symmetry": "T2u", "allowed_in": "neither Raman nor infrared", "gruneisen_parameter": 1.11, "slope_cm-1_per_GPa": 6.5, "kinetic_energy_and_motion": "Be 100%"}, {"frequency_cm-1": 919, "symmetry": "T1u", "allowed_in": "infrared", "gruneisen_parameter": 1.11, "slope_cm-1_per_GPa": 7.5, "kinetic_energy_and_motion": "Be 100%"}], "bulk_modulus_GPa": 137}, "ground_state": {"method": "r²SCAN", "program": "dft", "energy_above_hull_meV_per_atom": 3, "magnetic_order": "none"}, "notes_on_the_results": {"notes": ["If it's really a metal, free electrons largely hide the infrared lines.", "A separate calculation of its harmonic spectrum, by frozen waves, found no imaginary mode at its own wavevectors."]}, "run_times": {"this_property": ["r²SCAN relaxation in a fixed cell, 3 runs (46 atoms, 6×6×6 k-mesh, 3 steps): 10 to 22 s each on 16 vCPUs, summing to 51 s.", "r²SCAN DFPT Γ-point phonons with their ground state, 3 runs (46 atoms, 6×6×6 k-mesh): 21 to 41 min each on 16 vCPUs (Intel Xeon), summing to 92 min.", "Together these used 25 vCPU-hours."]}}